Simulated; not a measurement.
{"formula": "Zn4SeS3", "space_group": "P-43m", "property": "a dopant's or impurity's charge states, levels and formation energy", "of": {"defect": "Ba on Zn's site"}, "series": ["Guests on Zn's site in Zn4SeS3 (P-43m)", "Ba on Zn's site in different crystals"], "results": {"r²SCAN": {"method": {"name": "r²SCAN supercell at one k-point, searched from several starting structures in PBEsol, corrected for its size, and set against HSE06's band edges, with the energies of the states that are stable or nearly so from a larger supercell of 96 atoms", "program": "VASP 6.6.1 for the supercells and the alignment of the band edges, and our DFT code for the host's permittivities, gap in HSE06 and competing phases, with our own scripts for the search, the relaxations and the size correction", "known_error": "As it's run here, against 16 measured levels of s and p elements on a site (12 in Si or Ge), this method was 0.09 eV off on average, or 7% of the gap (34% at worst), where guessing mid-gap is 31% off. That passed our mark. It gave no value for 2 more. The tests of the method as it's run here weren't blind: the calculation, and our rules for which values count, were refined after results on those cases had been seen, though nothing was fitted to them. Localised holes have come out as much as 0.8 eV too deep, which for Zn in Ga₂O₃ was 108% of the measured depth. Formation energies were checked only for 8 interstitial 3d metals in Si, and were 0.43 eV (16%) from measured ones on average, and mostly too low.", "formation_energies": "They are VASP's, all raised by 0.02 eV, which is our DFT code's difference from it on single points at a charge of 0, each with its own elements. That is because VASP's PAW files here are lighter."}, "values": {"host_band_gap_in_HSE06_eV": 3.03, "stable_charges": [1, 0], "further_charges_may_be_stable": true, "transition_levels": [{"charges": "+1/0", "rests_on": "the carrier's orbital in the distorted cell without it, which avoids self-interaction", "above_valence_band_eV": 0.14, "below_conduction_band_eV": 2.89, "kind": "hole localised at the defect"}], "formation_energy_with_fermi_level_at_valence_band_top_eV": {"+1": 2.28, "0": 2.42, "-1": 6.42}, "formation_energy_with_fermi_level_in_mid_gap_eV": null, "growth_for_these_energies": {"favours_the_defect": "most", "chemical_potentials_from_elements_at_0_K_eV": {"Ba": -4.69, "Zn": -1.62}, "in_equilibrium_with": ["the phases into which the crystal would decompose, in its place", "solid ZnSe from the Materials Project", "solid Ba₂ZnSe₃ from the Materials Project"]}, "unpaired_electrons": {"+1": 1, "0": 0}}, "bader_charges": {"method": "Bader's partition of r²SCAN's density in our DFT code, on VASP's structures and spins, in units of e. They are usually much smaller than formal charges.", "by_the_cell's_charge": {"0": {"guest": 1.43, "atom_that_it_replaces": 0.93, "nearest_neighbours": [{"element": "Se", "count": 1, "mean_charge": -0.95, "in_the_perfect_crystal": -0.84}, {"element": "S", "count": 3, "mean_charge": -1.07, "in_the_perfect_crystal": -0.97}]}}}, "second_code": {"method": "Our DFT code repeated the stable states in r²SCAN as single points on VASP's structures and spins, with its own PAW files and its own energies of the elements. It then searched each for a lower electronic state, with the spin free and the atoms held. The structures, the band edges, any change in a larger supercell and any hydrogen-like estimate are taken from the first calculation, so those aren't checked. For a localised carrier only the closed shell at its structure was repeated, since its energy is taken from that.", "levels_above_valence_band": {"(+1/0)": {"VASP_eV": 0.14, "dft_eV": 0.14, "difference_as_percent_of_the_gap": -0.3}}, "search_by_charge": {"0": "It found no state more than 0.05 eV lower."}}}, "HSE06": {"method": {"name": "HSE06 supercell at one k-point, with the atoms relaxed from where r²SCAN left them after a search in PBEsol, and corrected for its size, with r²SCAN's changes of energy in a larger supercell of 96 atoms", "program": "Our DFT code, after the semilocal runs in VASP 6.6.1, with our own scripts for the search, the relaxations and the size correction", "known_error": "As it's run here, against 18 measured levels of s and p elements on a site (13 in Si or Ge), this method was 0.08 eV off on average, or 9% of the gap (36% at worst), and mostly too high, where guessing mid-gap is 32% off. That passed our mark. The tests of the method as it's run here weren't blind: the calculation, and our rules for which values count, were refined after results on those cases had been seen, though nothing was fitted to them. It usually binds a localised hole less deeply than the study in r²SCAN does."}, "values": {"host_band_gap_eV": 3.03, "stable_charges": [0], "further_charges_may_be_stable": true, "transition_levels": []}}, "DD-RSH-CAM": {"method": {"name": "DD-RSH-CAM supercell at one k-point, with the atoms relaxed from where r²SCAN left them after a search in PBEsol, and corrected for its size, with r²SCAN's changes of energy in a larger supercell of 96 atoms", "program": "Our DFT code, after the semilocal runs in VASP 6.6.1, with our own scripts for the search, the relaxations and the size correction", "known_error": "As it's run here, against 16 measured levels of s and p elements on a site (13 in Si or Ge), this method was 0.10 eV off on average, or 10% of the gap (42% at worst), and mostly too high, where guessing mid-gap is 31% off. That passed our mark. It gave no value for 2 more. The tests of the method as it's run here weren't blind: the calculation, and our rules for which values count, were refined after results on those cases had been seen, though nothing was fitted to them. Localised holes have come out over 1 eV too deep, which for Li in MgO is over 150% of the measured depth."}, "values": {"host_band_gap_eV": 3.71, "stable_charges": [1, 0], "further_charges_may_be_stable": true, "transition_levels": [{"charges": "+1/0", "above_valence_band_eV": 0.36, "below_conduction_band_eV": 3.35}], "capture_of_a_carrier": {"charge_before": 1, "captures": "electron", "zero_phonon_line_eV": 3.35, "relaxation_energy_eV": 0.67, "mean_phonon_energy_meV": 27, "huang_rhys_factor": 24.9, "classical_barrier_to_nonradiative_capture_eV": 2.66, "emission_peak_if_radiative_eV": 2.67, "emission_width_at_300_K_eV": 0.46}}}}, "agreement": "The functionals r²SCAN, HSE06 and DD-RSH-CAM disagree on whether this defect can turn positive (a donor level): in r²SCAN and DD-RSH-CAM it is stable at a charge of +1 and 0; in HSE06 at 0. A level counts here however deep it is, and needn't dope the crystal. Further charges may be stable in each. The one level that can be compared is (+1/0): r²SCAN and DD-RSH-CAM put it 5% and 10% of the way up their gaps, and differ by 5% of the gap. These results aren't independent: the hybrids start from r²SCAN's structures and spins, or from each other's, and try no other charge, and r²SCAN takes HSE06's band edges.", "explaining_quantities": {"about": "These are for the first supercell, and the charges that came out stable, except those whose energy is only an estimate. Each functional relaxes from the last one's structure, and stops once it's predicted to gain under 8 meV more (16 in r²SCAN, after its first step), so distances may be a few hundredths of an Å off its own minimum, or still the last one's. One k-point can split bonds that should be equal, by as much as 6% for a soft centre in a narrow gap, and so a splitting of that size doesn't show a real distortion. A guest's move off its site may be false too. Orbitals are Kohn–Sham ones at the supercell's one k-point, which misses the band edges, and count from that functional's own valence-band top with no correction for the cell's charge, so they aren't transition levels. The nearest atoms needn't all be bonded.", "host_band_edges_on_r²SCAN's_structure_with_the_mean_potentials_aligned": {"r²SCAN": {"valence_band_top_eV": 0.0, "conduction_band_bottom_eV": 2.4}, "HSE06": {"valence_band_top_eV": -0.42, "conduction_band_bottom_eV": 2.62}}, "host_static_permittivity_in_r²SCAN_principal_values": [8.8, 8.8, 8.8], "r²SCAN": {"moments_and_shares": "within VASP's atomic spheres", "nearest_atoms_of_the_replaced_atom_Å": {"S": [2.34, 2.34, 2.34], "Se": [2.42]}, "by_charge": {"+1": {"nearest_atoms_Å": {"S": [2.86, 2.9, 2.9], "Se": [2.95]}, "guest_off_its_site_Å": 0.33, "largest_move_of_a_host_atom_Å": 0.84, "percent_of_the_trapped_carrier_on_the_guest": 6}, "0": {"no_atom_moved_in_this_functional": true, "nearest_atoms_Å": {"S": [2.86, 2.87, 2.87], "Se": [2.97]}, "guest_off_its_site_Å": 0.22, "largest_move_of_a_host_atom_Å": 0.62, "the_cell's_moment_μB": 0, "highest_filled_orbital": {"eV": -0.17, "percent_on_the_guest": 3}, "lowest_empty_orbital": {"eV": 3.67, "percent_on_the_guest": 3}}}}, "HSE06": {"moments_and_shares": "Hirshfeld's and Voronoi's, in our DFT code", "nearest_atoms_of_the_replaced_atom_Å": {"S": [2.34, 2.34, 2.34], "Se": [2.42]}, "by_charge": {"0": {"is_settled": false, "nearest_atoms_Å": {"S": [2.84, 2.84, 2.85], "Se": [2.96]}, "guest_off_its_site_Å": 0.24, "largest_move_of_a_host_atom_Å": 0.61, "the_cell's_moment_μB": 0, "highest_filled_orbital": {"eV": -0.19, "percent_on_the_guest": 4}, "lowest_empty_orbital": {"eV": 4.37, "percent_on_the_guest": 5}}}}, "DD-RSH-CAM": {"moments_and_shares": "Hirshfeld's and Voronoi's, in our DFT code", "nearest_atoms_of_the_replaced_atom_Å": {"S": [2.34, 2.34, 2.34], "Se": [2.42]}, "by_charge": {"+1": {"nearest_atoms_Å": {"S": [2.86, 2.86, 2.87], "Se": [2.98], "Zn": [3.48]}, "guest_off_its_site_Å": 0.58, "largest_move_of_a_host_atom_Å": 1.05, "the_cell's_moment_μB": 1, "moment_on_the_guest_μB": 0.04, "highest_filled_orbital": {"eV": -0.25, "percent_on_the_guest": 3}, "lowest_empty_orbital": {"eV": 1.47, "percent_on_the_guest": 4}}, "0": {"nearest_atoms_Å": {"S": [2.84, 2.85, 2.85], "Se": [2.97]}, "guest_off_its_site_Å": 0.29, "largest_move_of_a_host_atom_Å": 0.64, "the_cell's_moment_μB": 0, "highest_filled_orbital": {"eV": -0.12, "percent_on_the_guest": 4}, "lowest_empty_orbital": {"eV": 4.98, "percent_on_the_guest": 6}}}}}, "structure": {"host": {"relaxed_in": "r²SCAN", "relaxed_by": "our DFT code", "cell": {"a": 5.459}, "sites": [["Zn", "4e", 0.2564, 0.2564, 0.2564], ["Se", "1a", 0, 0, 0], ["S", "3c", 0, 0.5, 0.5]], "starting_structure": "an ordered model of a disordered alloy, made by putting other elements into a structure from the Materials Project or the Crystallography Open Database and relaxing it with the learned potential PET-OMat"}, "defect_in_r²SCAN": {"supercell_vectors_Å": [[-5.459, -5.459, 5.459], [-5.459, 5.459, 5.459], [-5.459, 0.0, -10.918]], "the_16_nearest_atoms_from_the_guest_by_charge_Å": {"+1": [["S", 1.72, -1.41, 1.79], ["S", 1.68, 1.86, -1.46], ["S", -1.47, 1.83, 1.72], ["Se", -1.77, -1.6, -1.74], ["Zn", 0.19, -2.7, -2.78], ["Zn", 2.88, -2.63, 0.22], ["Zn", -2.82, -2.7, 0.22], ["Zn", 2.87, 0.31, -2.66], ["Zn", 0.15, -2.64, 2.94], ["Zn", -2.71, 0.3, 2.9], ["Zn", -2.82, 0.35, -2.79], ["Zn", 0.14, 3.03, -2.69], ["Zn", -2.73, 3.0, 0.2], ["Zn", 2.85, 0.26, 2.91], ["Zn", 2.85, 3.0, 0.18], ["Zn", 0.13, 3.0, 2.9]], "0": [["S", 1.52, -1.85, 1.55], ["S", -1.88, 1.59, 1.48], ["S", 1.46, 1.61, -1.87], ["Se", -1.75, -1.65, -1.73], ["Zn", 2.59, -0.1, 2.63], ["Zn", 2.59, 2.7, -0.17], ["Zn", -0.2, 2.7, 2.62], ["Zn", 2.57, -0.05, -3.0], ["Zn", 2.59, -3.0, -0.12], ["Zn", -3.05, -0.06, 2.56], ["Zn", -0.14, -3.01, 2.62], ["Zn", -0.18, 2.7, -3.05], ["Zn", -3.07, 2.69, -0.14], ["Zn", -0.16, -2.93, -2.98], ["Zn", -3.01, -2.93, -0.14], ["S", 3.86, 1.28, 1.21]]}}}, "notes": {"on all the methods": ["Charges from +1 to −1 were calculated, in a supercell of 48 atoms whose images lie 9.5 Å apart. There, at one mean-value k-point, away from Γ, VASP relaxed 52 defect structures with PBEsol, and then, with r²SCAN, the best at each charge that the defect held. A relaxation stops, often at its first step in the second functional, once it is predicted to gain under 4 meV more in the first or 8 meV in the second (16 after its first step), and that gain is counted. One that runs out of steps may have up to 50 meV left. The size correction (after Kumagai and Oba) uses a static permittivity of 8.8. Of the structures in PBEsol, 16 began from random distortions, at charges of +1 and 0, and one of these came to no usable end. Where PBEsol left other forms near the best there, the lowest few were relaxed in r²SCAN too. That stage found no clearly lower state that is counted. Since the first supercell's size can decide between close structures, one more of them, at a charge of 0, was relaxed in r²SCAN in a larger one too. No clearly lower state came of that.", "An electron that might trap itself beside it wasn't sought.", "Only the nearest neighbours are listed, so longer bonds may be left out.", "Every value leaves out spin–orbit coupling, which in r²SCAN narrows the host's gap by 0.05 eV (2%).", "The host was relaxed with its symmetry kept. On a coarser k-mesh that both codes took, VASP's gap with the supercell's PAW files differs from our DFT code's in HSE06 by −0.020 eV (−0.7%), and in DD-RSH-CAM by −0.018 eV (−0.5%).", "DD-RSH-CAM's share of exact exchange comes from the electronic permittivity in r²SCAN, and wasn't made self-consistent. Fitted to the screening in the random-phase approximation on r²SCAN's bands, its inverse range is 1.28 Å⁻¹.", "The search can still miss a lower structure. In 91 settled defects of a random sample, twelve further random starting structures at each charge that they held lowered the least energy at some Fermi level by over 0.1 eV in 11, in r²SCAN's first supercell. The median of those falls was 0.4 eV (17% of the gap), and the largest 1.9 eV. Counting unstable charges too, 27 of 424 states fell by over 0.1 eV. This record's values include no such further random structures.", "To scale any error here, 0.1 eV is 3.3% of this crystal's gap in HSE06. The tests and other runs of ours that the methods' notes cite mostly used earlier builds of the programs."], "on r²SCAN": ["Aligned by the mean electrostatic potential, HSE06's valence-band top lies 0.42 eV below r²SCAN's, and its conduction-band bottom 0.22 eV above r²SCAN's, whose gap is 2.40 eV with the supercell's settings. Unless it is said below, a deep level stays put while those edges move, so its depth changes by that edge's shift.", "With r²SCAN, VASP also relaxed the states that are stable or nearly so in a larger supercell, of 96 atoms whose images lie 13.4 Å apart, and corrected them likewise. That changed their energies by +0.09 eV at +1 with the hole trapped, +0.02 eV at +1 with the hole trapped in another way and −0.01 eV at 0. The results include those changes, while the structures are the first cell's. Any other charge takes the change of the nearest one that was repeated without a trapped carrier. Counting from the valence-band top, the first cell alone gave (+1/0) at 0.21 eV.", "At the level (+1/0) the hole is localised on a single Se (one with 1 Ba and 3 Zn neighbours). Its energy is taken from the orbital that it empties, in the distorted cell with that orbital filled, since r²SCAN would spread it out, and moves with the valence-band top from r²SCAN to HSE06.", "At a charge of 0, it has 3 S at 2.86 Å and 1 Se at 2.97 Å, where Zn had 3 S at 2.34 Å and 1 Se at 2.42 Å. At a charge of +1 the defect has the localised hole. 54% of its orbital is on one Se, with 8% on one S nearby. The Se's 3 bonds to Zn, of 2.39 Å, lengthen by 0.08 Å, and its bond to Ba, of 2.97 Å, shortens by 0.01 Å. The Se moves 0.33 Å relative to those neighbours.", "These energies put the crystal 8 meV per atom above its competing phases of other formulas, which is within the functional's error, so it is taken as level with them, which narrows the chemical potentials' range or fixes them.", "The search stops at a charge of +1, though the defect may have more electrons to lose. So a level may be missing, and the formation energy too high where the Fermi level is low. Runs beyond it were made, but some didn't settle or moved atoms too far out for this cell. The search stops at a charge of −1, though the defect may have room for more electrons. So a level may be missing, and the formation energy too high where the Fermi level is high. Runs beyond it were made, but some didn't settle or moved atoms too far out for this cell.", "These further numbers aren't settled. The distortion that traps the hole costs 0.35 eV, so that its light would peak at 2.54 eV.", "These numbers aren't settled, and are only for information. In mid-gap the formation energy came out at 2.42 eV.", "The supercell's shape and volume were held, and the strain around this Ba reaches its images, so the formation energies may be too high or too low.", "HSE06 often makes so wide a gap too narrow, by a few tenths of an eV or, in the widest, by over 2 eV, so levels may lie further from one edge or both than is given, and one just inside the true gap may be missed. The edges' error also passes into the formation energies of charged states, and of those with a shallow or localised carrier.", "The chemical potentials rest on energies at 0 K in r²SCAN, by our DFT code, of the elements, the host and any competing phases, each relaxed within its symmetry and searched for lower magnetic states in small cells. Those phases were picked from lists of known and predicted crystals by earlier calculations and learned potentials' estimates, so one may have been missed. Unmeasured cells that seem to be only the host with a little of the guest weren't counted.", "The formation energy depends only on the difference between the two chemical potentials, and other pairs may give the same."], "on HSE06": ["Our DFT code then relaxed the perfect cell and four of the defect's structures in HSE06, on the same lattice. The perfect cell's atoms hardly moved. The valence-band top and the gap of 3.03 eV are HSE06's by our DFT code for the crystal's own cell, whose atoms were relaxed likewise, but on a k-mesh and with its symmetry kept. That hardly changed the gap.", "At each structure's end our DFT code searched for a lower electronic state, with the net spin free. The atoms were held in that search, so it can miss a state that is lower only once they have moved. For the states that count it found none more than 0.03 eV lower.", "With r²SCAN, VASP also relaxed the states that are stable or nearly so in a larger supercell, of 96 atoms whose images lie 13.4 Å apart, and corrected them likewise. That changed their energies by +0.02 eV at +1 and −0.01 eV at 0. HSE06 wasn't run in that cell, and its energies at those charges are given the same changes. Any other charge takes the change of the nearest one that was repeated without a trapped carrier. Where its own hole is spread and not trapped, that state takes the change of the one without it.", "The defect is neutral at every Fermi level, with no level found in the gap. No positive state was found to be stable in the gap (though the crossing (+1/0) lies only 0.02 eV inside the valence band). No negative state was found to be stable in the gap.", "Counting from the valence-band top, the study from r²SCAN's energies, in the same gap, has (+1/0) at 0.14 eV. That study's energy at a charge of +1 isn't plain r²SCAN's, whose self-interaction tends to spread a carrier. The trapped hole's energy is taken from its orbital, as calculated in the same structure without that carrier.", "At a charge of 0, it has 3 S at 2.84 Å and 1 Se at 2.96 Å, where Zn had 3 S at 2.34 Å and 1 Se at 2.42 Å.", "The defect's own relaxation in HSE06 gained 0.09 eV at +1, 0.01 eV at 0 and 0.03 eV at −1.", "The search stops at a charge of +1, though the defect may have more electrons to lose. So a level may be missing where the Fermi level is low. Runs beyond it were made, but some didn't settle or moved atoms too far out for this cell. The search stops at a charge of −1, though the defect may have room for more electrons. So a level may be missing where the Fermi level is high. Runs beyond it were made, but some didn't settle or moved atoms too far out for this cell.", "HSE06 often makes so wide a gap too narrow, by a few tenths of an eV or, in the widest, by over 2 eV, so levels may lie further from one edge or both than is given, and one just inside the true gap may be missed."], "on DD-RSH-CAM": ["Our DFT code then relaxed the perfect cell and four of the defect's structures in DD-RSH-CAM, on the same lattice. The perfect cell's atoms hardly moved. The valence-band top and the gap of 3.71 eV are DD-RSH-CAM's by our DFT code for the crystal's own cell, whose atoms were relaxed likewise, but on a k-mesh and with its symmetry kept. That widened the gap by 0.01 eV. DD-RSH-CAM's share of exact exchange falls from 100% at short range to 18% at long range, which is the inverse of the crystal's electronic permittivity, and is half way between at 0.4 Å.", "At each structure's end our DFT code searched for a lower electronic state, with the net spin free. The atoms were held in that search, so it can miss a state that is lower only once they have moved. For the states that count it found none more than 0.03 eV lower.", "With r²SCAN, VASP also relaxed the states that are stable or nearly so in a larger supercell, of 96 atoms whose images lie 13.4 Å apart, and corrected them likewise. That changed their energies by +0.02 eV at +1 and −0.01 eV at 0. DD-RSH-CAM wasn't run in that cell, and its energies at those charges are given the same changes. Any other charge takes the change of the nearest one that was repeated without a trapped carrier. Where its own hole is spread and not trapped, that state takes the change of the one without it.", "As the Fermi level rises through the gap, the defect's charge goes from +1 to 0. (+1/0) lies 0.36 eV above the valence-band top and 3.35 eV below the conduction-band bottom. No negative state was found to be stable in the gap.", "Counting from the valence-band top, the study from r²SCAN's energies, in HSE06's gap of 3.0 eV, has (+1/0) at 0.14 eV. That puts (+1/0) 2.89 eV below HSE06's conduction-band bottom. That study's energy at a charge of +1 isn't plain r²SCAN's, whose self-interaction tends to spread a carrier. The trapped hole's energy is taken from its orbital, as calculated in the same structure without that carrier.", "At a charge of 0, it has 3 S at 2.84 Å and 1 Se at 2.97 Å, where Zn had 3 S at 2.34 Å and 1 Se at 2.42 Å, and lies 0.3 Å off the site. At a charge of +1, with one unpaired electron and 72% of the atoms' spin on one S and one Se, it has 3 S at 2.87 Å, 1 Se at 2.98 Å and 1 Zn at 3.48 Å, where Zn had 3 S at 2.34 Å and 1 Se at 2.42 Å, and lies 0.6 Å off the site, and one S atom has moved 1.1 Å away from the defect's site.", "The defect's own relaxation in DD-RSH-CAM gained 0.17 eV at +1, 0.02 eV at 0 and 0.05 eV at −1.", "At a charge of +1 the defect can capture an electron from the conduction-band bottom, which frees 3.35 eV. The atoms then move, by 6.4 amu^½ Å in mass-weighted distance, and give 0.67 eV to phonons, so the emission peaks at 2.67 eV. Of that relaxation, 0.06 eV is the correction for the cell's size, mostly for the ions' polarisation beyond it. The motion and its forces are only those within the cell. By the forces that set off that motion, the phonons' mean energy is 27 meV, and so the Huang–Rhys factor is 25. That makes the band 0.32 eV wide at half its height in the cold, and 0.46 eV at 300 K. The two states' parabolas cross 2.7 eV up, which is the classical barrier to capture without light. Any error in DD-RSH-CAM's gap passes into these energies. Stiff modes rule the phonons' mean energy, so the Huang–Rhys factor is a lower bound. This hybrid's light, as it's calculated here, wasn't checked against measurement.", "The search stops at a charge of +1, though the defect may have more electrons to lose. So a level may be missing where the Fermi level is low. Runs beyond it were made, but some didn't settle or moved atoms too far out for this cell. The search stops at a charge of −1, though the defect may have room for more electrons. So a level may be missing where the Fermi level is high. Runs beyond it were made, but some didn't settle or moved atoms too far out for this cell.", "The search can miss holes that are trapped on separate anions, and the hybrid was given a further start for them only where its notes say so, on one choice of atoms. So a state with several holes may lie lower than any here, by some tenths of an eV or more, which would move or add levels on the valence band's side."]}, "run_times": ["HSE06 single point, with a search for lower states, in our DFT code (48 atoms): 111 s on 8 vCPUs (AMD EPYC).", "HSE06 relaxation, with a search for lower states, in our DFT code, 5 runs (48 atoms): 55 to 1,001 s each on 8 vCPUs (AMD EPYC, Intel Xeon).", "HSE06 band edges of the host in our DFT code (8 atoms): 5 s on 16 vCPUs (AMD EPYC).", "HSE06 relaxation of the host's own cell in our DFT code (8 atoms): 12 s on 8 vCPUs (AMD EPYC).", "HSE06 band edges of the host in our DFT code (8 atoms): 9 s on 8 vCPUs (AMD EPYC).", "DD-RSH-CAM single point, with a search for lower states, in our DFT code, 2 runs (48 atoms): 97 to 128 s each on 8 vCPUs (AMD EPYC).", "DD-RSH-CAM relaxation, with a search for lower states, in our DFT code, 5 runs (48 atoms): 63 to 1,676 s each on 8 vCPUs (AMD EPYC, Intel Xeon).", "DD-RSH-CAM band edges of the host in our DFT code (8 atoms): 8 s on 16 vCPUs (AMD EPYC).", "DD-RSH-CAM relaxation of the host's own cell in our DFT code (8 atoms): 11 s on 8 vCPUs (AMD EPYC).", "DD-RSH-CAM band edges of the host in our DFT code (8 atoms): 12 s on 8 vCPUs (AMD EPYC).", "HSE06 single point of a reference in our DFT code, 2 runs (1 to 2 atoms): 9 to 15 s each on 8 vCPUs (AMD EPYC).", "r²SCAN single point, with a search for lower states, in our DFT code, 3 runs (48 atoms): 29 to 94 s each on 8 vCPUs (AMD EPYC, Intel Xeon).", "r²SCAN single point of a reference in our DFT code, 2 runs (1 to 2 atoms): 4 s each on 8 vCPUs (AMD EPYC)."]}